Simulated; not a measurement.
{"formula": "MoO(P2O7)", "space_group": "C2/m", "property": "large polarons", "method": {"name": "r²SCAN+rVV10, by Fröhlich's model and Feynman's solution of it, from the band masses, the Born charges and the vibrations at Γ, with the response to a field in r²SCAN", "program": "dft", "known_error": "In our tests on six simple semiconductors and halides, the electrons' coupling lay within 20% of the value that follows from measurements in five (listed by Devreese, arXiv:cond-mat/0004497) and was half of it in CuCl (whose measured phonon we took from memory), and holes, edges of d or f bands and compounds of Pb, Bi or Po weren't tested."}, "notes": ["Masses are in electron masses, at the polar phonons' energy from each band edge, and α is the Fröhlich coupling. The model leaves out short-range forces, which can trap a carrier whatever its α.", "Here k is in the reciprocal vectors of the cell that is given.", "The remaining notes are on the crystal's structure and ground state.", "The gap in r²SCAN+rVV10 is typically 20 to 30% too narrow, by our tests."], "structure": {"cell": {"a": 15.203, "b": 5.151, "c": 6.902, "beta": 102.74}, "sites": [["Mo", "4i", 0.0976, 0, 0.2933], ["P", "4i", 0.3371, 0, 0.9534], ["P", "4i", 0.3421, 0, 0.3881], ["O", "4i", 0.0144, 0, 0.7583], ["O", "4i", 0.2392, 0, 0.8815], ["O", "4i", 0.2428, 0, 0.3633], ["O", "4i", 0.3747, 0, 0.1876], ["O", "8j", 0.1106, 0.2649, 0.1085], ["O", "8j", 0.1111, 0.2623, 0.5003]], "relaxed_in": "r²SCAN+rVV10", "starting_structure": "a guess, made by putting other elements into another crystal's structure, and relaxing or resizing it with learned potentials"}, "values": {"electron_frohlich_coupling": 3.25, "electron_polaron_binding_meV": 293, "electron_polaron_mass_m_e": null, "hole_frohlich_coupling": 7.47, "hole_polaron_binding_meV": null, "hole_polaron_mass_m_e": null, "mean_longitudinal_polar_phonon_meV": 87}, "ground_state": {"method": "r²SCAN+rVV10", "program": "dft", "energy_above_hull_meV_per_atom": 0, "magnetic_order": "none"}, "notes_on_the_results": {"notes": ["ε∞ is 3.80 and ε₀ is 11.7, and 1/ε∞ − 1/ε₀, as a mean over directions, is 0.170. The longitudinal polar modes that screen most lie between 41 and 155 meV. One mean stands for them only roughly.", "Electrons, at the zone-boundary point k = (1, 0, 0): the conductivity mass is 1.3, and α uses ⟨√m⟩² = 2.2. Summed over the polar modes, α is 3.25, and with a mean phonon of 86 meV the length √(ħ/2mω) is 4.5 Å. The polaron is bound by 293 meV, and its mass is 4.8. With the band's anisotropy, the coupling adds to the polaron's mass, to first order, as α = 5.59 would in a round band. By direction and band, the masses run from about 0.43 to 18 or more, so one mass stands for them only roughly. The polaron's mass counts as no value, since at so strong a coupling it rises steeply with any error in α, and the carrier may trap itself. Many carriers would lie further from the edge than the band was followed, so the conductivity mass and the polaron's mass are rough.", "Holes, at the zone-boundary point k = (1, 0, 0): the conductivity mass is 8.9, and α uses ⟨√m⟩² = 12. Summed over the polar modes, α is 7.47, and with a mean phonon of 86 meV the length √(ħ/2mω) is 1.9 Å. The polaron is bound by 761 meV, and its mass is 520. With the band's anisotropy, the coupling adds to the polaron's mass, to first order, as α = 12.32 would in a round band. By direction and band, the masses run from about 2.5 to 74 or more, so one mass stands for them only roughly. The polaron's binding and mass count as no value, since so strongly coupled a carrier may well trap itself and hop, which a large polaron's model doesn't describe. Many carriers would lie further from the edge than the band was followed, so the conductivity mass and the polaron's mass are rough.", "Each band within 0.12 eV of an edge is calculated out to 0.4 Å⁻¹ from it, and interpolated smoothly between the calculated directions. The conductivity mass is from the carriers' mean squared speed in those bands, by Boltzmann's weights. Their kT is set to two fifths of the phonons' energy, so that a parabolic band's current would be carried at that energy.", "For the coupling and the range of masses, a band is taken as a parabola in each direction, which understates α and the polaron's mass where it flattens further out. Where it doesn't reach the phonons' energy, the parabola is fitted where it comes nearest to that, and is rough. In the coupling, a split-off band counts by its Boltzmann factor at 300 K, or is left out if it's over 0.04 eV away and flat in some direction. A polaron's mass is the conductivity mass times the factor that Feynman's whole solution gives for the ellipsoid that best fits its band."]}, "run_times": {"this_property": ["r²SCAN+rVV10 finite-difference Γ-point phonons with their ground state (22 atoms, 72 k-points): 6.0 min on 16 vCPUs (Intel Xeon).", "r²SCAN DFPT permittivity and Born charges with their ground state (22 atoms, 72 k-points, further k-points of its own for the field's response): 1.7 min on 16 vCPUs (AMD EPYC).", "r²SCAN+rVV10 single point with band energies (22 atoms, 48 k-points, bands at 105 k-points): 19 s on 16 vCPUs (Intel Xeon).", "r²SCAN+rVV10 single point with band energies (22 atoms, 48 k-points, bands at 169 k-points): 48 s on 4 vCPUs (Intel Xeon).", "Together these used 2.2 vCPU-hours."]}}